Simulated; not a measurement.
{"subject": "rutile GeO₂ with Cl on 3.12% of the O sites (2.2×10²¹ cm⁻³)", "series": ["Dopants on 3.12% of the O sites of rutile GeO₂ (2.2×10²¹ cm⁻³)", "Cl on O in rutile GeO₂"], "host": {"name": "rutile GeO₂", "space_group": "P4_2/mnm", "conventional_vectors_ang": {"a": [4.412, 0.0, 0.0], "b": [0.0, 4.412, 0.0], "c": [0.0, 0.0, 2.87]}, "about": "Its lattice was relaxed beforehand in our DFT code, with r²SCAN.", "conduction_edge_at": "Γ", "valence_edge_at": "Γ"}, "cell": {"about": "One neutral dopant in a periodic cell with the undoped lattice, so the dopants form an ordered array, all of them substitutional, with no pairs, clusters or compensating defects. It doesn't show whether so much can be dissolved, or how much of it would be active in a real sample. In particular, one neutral dopant can't form a negative DX centre by taking another's electron.", "formula": "Ge16O31Cl", "nearest_dopants_apart_ang": 8.5, "vectors_ang": [[4.412, 4.412, 5.74], [-4.412, 4.412, -5.74], [-4.412, 4.412, 5.74]]}, "structure": {"method": "r²SCAN in VASP 6.6.1 (our patched build), on a k-mesh of 3×3×3, through Γ, with our own optimiser. PBEsol first relaxed 6 starts with no symmetry in a cell of 72 atoms: the dopant on its site, with its neighbours moved out or in, with a bond broken in either of two ways, and shaken. r²SCAN then relaxed the lowest few there, each with the symmetry that it nearly had, and the best once more with no symmetry and a bond stretched. The lowest, and up to three others that might be lower at this concentration, were then relaxed in this cell. A form with less symmetry is taken only if it's lower by about 0.03 eV. In r²SCAN, a dopant whose valence differs from the replaced atom's began with a moment, and unless one is given lost it, or was lower without it. A hybrid's own relaxation, which wasn't run, might trap a carrier that this leaves free.", "site": "O site, beside 3 Ge", "point_group": "mm2", "keeps_the_site's_symmetry": true, "dopant's_move_ang": 0.08, "bonds_ang": ["Ge 2.177", "Ge 2.177", "Ge 2.178"], "the_replaced_atom's_bonds_ang": ["Ge 1.878", "Ge 1.878", "Ge 1.908"], "atoms_near_the_dopant_ang": ["Cl 0.000 0.000 0.000", "Ge 1.078 1.078 1.554", "Ge 1.078 1.078 -1.554", "Ge -1.540 -1.540 0.000", "O 1.817 1.817 0.000", "O -2.202 -0.478 1.421", "O -2.202 -0.478 -1.421", "O -0.478 -2.202 1.421", "O -0.478 -2.202 -1.421", "O -0.384 2.297 1.452", "O 2.297 -0.384 1.452", "O -0.384 2.297 -1.452", "O 2.297 -0.384 -1.452", "O 0.070 0.070 -2.837", "O 0.070 0.070 2.837", "O -2.616 1.766 0.000", "O 1.766 -2.616 0.000", "Ge -1.260 -1.260 -2.842", "Ge -1.260 -1.260 2.842", "Ge 3.130 -1.285 0.000", "Ge -1.286 3.130 0.000", "Ge -3.502 0.919 1.438", "Ge -3.502 0.919 -1.438", "Ge 0.919 -3.502 1.438", "Ge 0.919 -3.502 -1.438", "O -2.767 -2.767 0.000", "O 1.809 1.809 -2.983", "O 1.809 1.809 2.983"]}, "lattice_strain": {"method": "r²SCAN in VASP 6.6.1 (our patched build): the doped cell's stress, less the undoped cell's and corrected for the plane waves' cutoff and the forces left on its atoms, over the host's stiffness. This is the strain that would free the cell, to first order, averaged over the dopant's orientations. It includes the free carriers' own effect. The bands below are at the undoped lattice, and the gap's further change is the undoped host's under this strain, in r²SCAN.", "known_error": "Against measured lattices, for 17 dopants in Si, Ge, diamond, GaAs, GaSb and two oxides, the median error in the strain over the dopants' density was 0.25 Å³, or 9%, with every sign right, which passed our check. In those oxides, Nb's in SrTiO₃ was 1% too large, and Sn's in In₂O₃ 37% too small. It has no layered host.", "mean_linear_strain_percent": 1.41, "by_axis_percent": {"across c": 1.549, "along c": 1.131}, "linear_strain_over_the_dopants'_density_ang3": 6.3, "gap's_further_change_eV": -0.558}, "bands": {"method": "Each method is a self-consistent run in VASP 6.6.1 (our patched build) on the structure above, with a Gaussian smearing of 0.08 eV and no spin–orbit coupling. Our own script unfolds its orbitals by projecting them on the host's Bloch states. A doped cell's band edge is where most of the weight of the host's edge state has gone, so the dopant's own states may lie in the gap beyond it. Where the dopant splits degenerate states, an edge or valley is the mean of those that fold onto one k-point of the cell. Changes are from the same cell with no dopant, and an edge's own shift is against the mean potential at the cores of the host's atoms beyond the dopant's neighbours. A share on an atom is that of the weight within all the atoms' spheres. Carriers count as free where over half of their orbital (or 35%, if that gives a whole number of them) lies on the host's few states nearest the edge, or nearly all on its nearest dozen, and the edge itself holds some. Two filled orbitals that share one such state evenly count as one. The plane waves reach 430 eV, with the PAW files Cl_GW, Ge_d_GW and O_GW. The undoped host's Fermi surface for that many carriers comes from fine k-meshes of its primitive cell, in the same method, at 0 K, and gives the rigid bands' values. The unfolded band's shift and slope at one pair of k-points then give the values with the dopant, and those with the same carriers in a uniform background in its place. Those points lie away from the array's Bragg planes, on HSE06's surface for the nearest of 0.5, 1, 2 or 3 carriers in the cell. An ordered array also slows an orbital just by mixing in the host's states that it folds nearby, as a random alloy wouldn't. So the slope is divided by that which the same mixture of up to 14 of the nearest would have in the rigid bands. The Fermi level and the edges keep the array's repulsion between those states, except among nearly level ones, whose mean is taken. The optical mass is ne²/ε₀ωp², with ωp unscreened, so a measured plasma edge lies lower by about √ε∞. It has no enhancement by phonons. None of these functionals has the carriers' dynamical screening, which narrows a real doped crystal's gap, and only the hybrid has part of their exchange. The absorption edge is the lowest vertical transition that the carriers don't block, whether or not it's allowed, with no excitons or band tails. The band that holds no carriers is taken to shift as its edge does. The array folds host states near the conduction edge onto each other, and the dopant's self-consistent potential mixes them. The scattering potential is the root-mean-square matrix element between those that first become nearly level, about 1.89 eV from the edge and 0.90 Å⁻¹ apart, times the cell's volume. Where a second band is nearly level at the same wavevector, the mean includes the element with it too, which may be zero by symmetry. In the Born approximation the rate of scattering between them goes as its square. It isn't a mobility, and says nothing of scattering between other states. It's left out where the dopant mixes them strongly with further levels.", "known_error": "The masses missed our check against measured plasma energies: for 10 pairs of host and dopant, HSE06's median error was 32%, and the meta-GGAs' 19 to 34%. In HSE06, Mo in In₂O₃ got no mass, and counts as a miss. P in Ge was within 1%, Sn in In₂O₃ about 10% too light, C in GaAs 45% too heavy, and Nb in SrTiO₃ 65% too light. Two labs' masses for Al in ZnO themselves differ by a factor of 1.8. The rise of the absorption edge, or of the Fermi level over the valence edge, missed our check: for 10 donors in oxides and GaN, HSE06's was always above the measured one, by a median of 0.24 eV, or 82%, and the meta-GGAs' by 0.23 to 0.29 eV. It had the right order in 39 of the 41 pairs of one lab's samples that differ by over 0.05 eV. The gap's narrowing by carriers missed our check: for Si in β-Ga₂O₃ and Zn in GaAs, HSE06 gave only about 12% of that inferred from measurements, and the meta-GGAs about 5%. In our tests on F in ZnO and Al in Si, a cutoff of 620 eV with finer grids moved the meta-GGAs' change of gap, Fermi level and mass by at most 1%. For Al in 54 atoms of Si, a finer k-mesh moved HSE06's by 3%, 1% and under 1%. The array's shape matters. For 147 dopants in two shapes of cell, scaled to one concentration, r²SCAN's change of gap differed by a median of 0.012 eV (28% of it), and for one in ten by over 0.04 eV, or more than its own size. Between two shapes of cell, for 120 donors and acceptors in r²SCAN, the dopant's effect on the Fermi level differed by a median of 0.006 eV (2% of its depth), and for one in ten by over 0.04 eV (9%). Its effect on the mass differed by under 4% of the mass for nine in ten.", "HSE06, a screened hybrid": {"k_mesh": "2×2×2, shifted off Γ", "spin": "It was run without spin.", "outcome": "Each dopant gives 1 free electron to the host's conduction band, or 2.2×10²¹ cm⁻³.", "undoped_gap_eV": 3.719, "gap_change_eV": -0.22, "conduction_edge": {"shift_eV": -0.23, "weight_kept_percent": 97, "on_the_dopant_percent": 1.9}, "valence_edge": {"shift_eV": -0.01, "weight_kept_percent": 95, "on_the_dopant_percent": 4.9}, "free_electrons": {"with_the_dopant": {"fermi_level_above_the_conduction_edge_eV": 1.563, "fermi_level_above_the_valence_edge_eV": 5.062, "absorption_edge's_rise_eV": 1.642, "optical_mass_in_electron_masses": 0.553, "unscreened_plasma_energy_eV": 2.36}, "undoped_in_a_uniform_background": {"gap_change_eV": -0.178, "fermi_level_above_the_conduction_edge_eV": 1.657, "absorption_edge's_rise_eV": 1.779, "optical_mass_in_electron_masses": 0.51, "unscreened_plasma_energy_eV": 2.46}, "undoped_with_rigid_bands": {"fermi_level_above_the_conduction_edge_eV": 1.595, "absorption_edge's_rise_eV": 1.895, "optical_mass_in_electron_masses": 0.53, "optical_mass_by_axis": {"across c": 0.571, "along c": 0.464}, "unscreened_plasma_energy_eV": 2.41, "states_at_the_fermi_level_per_eV_cm3": 2.9e+21}}, "band_at_the_fermi_surface": {"slope_over_the_undoped_band's": 0.96, "with_only_the_seven_nearest_put_down_to_the_array": 0.95, "with_the_array's_own_slowing": 0.93, "weight_kept_percent": 93, "on_the_dopant_percent": 2.9, "mostly_in_its_shell": "s", "on_the_replaced_atom_when_undoped_percent": 1.4}, "scattering_potential_for_electrons_eV_ang3": 59.0}, "r²SCAN, a meta-GGA": {"k_mesh": "6×6×6, shifted off Γ", "spin": "It was run without spin.", "outcome": "Each dopant gives 1 free electron to the host's conduction band, or 2.2×10²¹ cm⁻³.", "undoped_gap_eV": 2.453, "gap_change_eV": -0.025, "conduction_edge": {"shift_eV": -0.046, "weight_kept_percent": 97, "on_the_dopant_percent": 1.8}, "valence_edge": {"shift_eV": -0.02, "weight_kept_percent": 95, "on_the_dopant_percent": 3.8}, "free_electrons": {"with_the_dopant": {"fermi_level_above_the_conduction_edge_eV": 1.482, "fermi_level_above_the_valence_edge_eV": 3.91, "absorption_edge's_rise_eV": 1.755, "optical_mass_in_electron_masses": 0.607, "unscreened_plasma_energy_eV": 2.26}, "undoped_in_a_uniform_background": {"gap_change_eV": 0.002, "fermi_level_above_the_conduction_edge_eV": 1.572, "absorption_edge's_rise_eV": 1.872, "optical_mass_in_electron_masses": 0.556, "unscreened_plasma_energy_eV": 2.36}, "undoped_with_rigid_bands": {"fermi_level_above_the_conduction_edge_eV": 1.567, "absorption_edge's_rise_eV": 1.865, "optical_mass_in_electron_masses": 0.557, "optical_mass_by_axis": {"across c": 0.597, "along c": 0.491}, "unscreened_plasma_energy_eV": 2.35, "states_at_the_fermi_level_per_eV_cm3": 3e+21}, "rigid_bands'_change_with_spin_orbit_coupling": {"fermi_level's_depth_eV": 0.0, "optical_mass_percent": 0}}, "band_at_the_fermi_surface": {"slope_over_the_undoped_band's": 0.92, "with_only_the_seven_nearest_put_down_to_the_array": 0.91, "with_the_array's_own_slowing": 0.89, "weight_kept_percent": 93, "on_the_dopant_percent": 2.9, "mostly_in_its_shell": "p", "on_the_replaced_atom_when_undoped_percent": 1.5}, "scattering_potential_for_electrons_eV_ang3": 52.0}, "TASK, a meta-GGA made for band gaps": {"k_mesh": "6×6×6, shifted off Γ", "spin": "It was run without spin.", "outcome": "Each dopant gives 1 free electron to the host's conduction band, or 2.2×10²¹ cm⁻³.", "undoped_gap_eV": 3.378, "gap_change_eV": -0.061, "conduction_edge": {"shift_eV": -0.078, "weight_kept_percent": 97, "on_the_dopant_percent": 2.0}, "valence_edge": {"shift_eV": -0.017, "weight_kept_percent": 95, "on_the_dopant_percent": 3.8}, "free_electrons": {"with_the_dopant": {"fermi_level_above_the_conduction_edge_eV": 1.395, "fermi_level_above_the_valence_edge_eV": 4.711, "absorption_edge's_rise_eV": 1.641, "optical_mass_in_electron_masses": 0.619, "unscreened_plasma_energy_eV": 2.23}, "undoped_in_a_uniform_background": {"gap_change_eV": -0.02, "fermi_level_above_the_conduction_edge_eV": 1.501, "absorption_edge's_rise_eV": 1.788, "optical_mass_in_electron_masses": 0.559, "unscreened_plasma_energy_eV": 2.35}, "undoped_with_rigid_bands": {"fermi_level_above_the_conduction_edge_eV": 1.492, "absorption_edge's_rise_eV": 1.8, "optical_mass_in_electron_masses": 0.561, "optical_mass_by_axis": {"across c": 0.595, "along c": 0.504}, "unscreened_plasma_energy_eV": 2.34, "states_at_the_fermi_level_per_eV_cm3": 3e+21}}, "band_at_the_fermi_surface": {"slope_over_the_undoped_band's": 0.91, "with_only_the_seven_nearest_put_down_to_the_array": 0.89, "with_the_array's_own_slowing": 0.88, "weight_kept_percent": 92, "on_the_dopant_percent": 3.4, "mostly_in_its_shell": "d", "on_the_replaced_atom_when_undoped_percent": 1.4}, "scattering_potential_for_electrons_eV_ang3": 59.0}, "LAK, a meta-GGA made for gaps and bonding": {"k_mesh": "6×6×6, shifted off Γ", "spin": "It was run without spin.", "outcome": "Each dopant gives 1 free electron to the host's conduction band, or 2.2×10²¹ cm⁻³.", "undoped_gap_eV": 2.866, "gap_change_eV": -0.014, "conduction_edge": {"shift_eV": -0.04, "weight_kept_percent": 97, "on_the_dopant_percent": 1.9}, "valence_edge": {"shift_eV": -0.026, "weight_kept_percent": 96, "on_the_dopant_percent": 3.3}, "free_electrons": {"with_the_dopant": {"fermi_level_above_the_conduction_edge_eV": 1.454, "fermi_level_above_the_valence_edge_eV": 4.306, "absorption_edge's_rise_eV": 1.74, "optical_mass_in_electron_masses": 0.605, "unscreened_plasma_energy_eV": 2.26}, "undoped_in_a_uniform_background": {"gap_change_eV": 0.006, "fermi_level_above_the_conduction_edge_eV": 1.55, "absorption_edge's_rise_eV": 1.856, "optical_mass_in_electron_masses": 0.551, "unscreened_plasma_energy_eV": 2.37}, "undoped_with_rigid_bands": {"fermi_level_above_the_conduction_edge_eV": 1.546, "absorption_edge's_rise_eV": 1.846, "optical_mass_in_electron_masses": 0.552, "optical_mass_by_axis": {"across c": 0.591, "along c": 0.488}, "unscreened_plasma_energy_eV": 2.36, "states_at_the_fermi_level_per_eV_cm3": 3e+21}}, "band_at_the_fermi_surface": {"slope_over_the_undoped_band's": 0.91, "with_only_the_seven_nearest_put_down_to_the_array": 0.9, "with_the_array's_own_slowing": 0.89, "weight_kept_percent": 93, "on_the_dopant_percent": 3.1, "mostly_in_its_shell": "d", "on_the_replaced_atom_when_undoped_percent": 1.4}, "scattering_potential_for_electrons_eV_ang3": 53.0}, "agreement": "The methods agree on the number of free carriers. At the undoped lattice the gap narrows in HSE06, r²SCAN, TASK and LAK. Against the rigid bands', the optical mass changes by no more than 8% in HSE06, and rises in r²SCAN, TASK and LAK. That difference may be due to the correction for the array, rather than to the functionals."}, "run_times": ["PBEsol relaxation of a doped cell in VASP, 6 runs (72 atoms): 278 to 656 s each on 8 vCPUs (AMD EPYC, Intel Xeon).", "r²SCAN relaxation of a doped cell in VASP, 2 runs (72 atoms): 1,416 to 2,794 s each on 32 vCPUs (AMD EPYC).", "r²SCAN relaxation of a doped cell in VASP (48 atoms): 1,131 s on 16 vCPUs (Intel Xeon).", "r²SCAN bands of the doped cell in VASP (48 atoms): 995 s on 32 vCPUs (AMD EPYC).", "r²SCAN stress of the doped cell in VASP (48 atoms): 1,156 s on 32 vCPUs (Intel Xeon).", "r²SCAN stress of the undoped cell in VASP (48 atoms): 935 s on 32 vCPUs (AMD EPYC).", "r²SCAN bands of the undoped cell in VASP (48 atoms): 653 s on 32 vCPUs (AMD EPYC).", "r²SCAN bands of the undoped cell with carriers in a uniform background in VASP (48 atoms): 433 s on 32 vCPUs (Intel Xeon).", "TASK bands of the doped cell in VASP (48 atoms): 1,036 s on 32 vCPUs (AMD EPYC).", "TASK bands of the undoped cell in VASP (48 atoms): 643 s on 32 vCPUs (AMD EPYC).", "TASK bands of the undoped cell with carriers in a uniform background in VASP (48 atoms): 679 s on 32 vCPUs (AMD EPYC).", "LAK bands of the doped cell in VASP (48 atoms): 1,012 s on 32 vCPUs (AMD EPYC).", "LAK bands of the undoped cell in VASP (48 atoms): 522 s on 32 vCPUs (AMD EPYC).", "LAK bands of the undoped cell with carriers in a uniform background in VASP (48 atoms): 437 s on 32 vCPUs (Intel Xeon).", "HSE06 bands of the doped cell in VASP (48 atoms): 1,638 s on 32 vCPUs (Intel Xeon).", "HSE06 bands of the undoped cell in VASP (48 atoms): 1,216 s on 32 vCPUs (AMD EPYC).", "HSE06 bands of the undoped cell with carriers in a uniform background in VASP (48 atoms): 1,345 s on 32 vCPUs (Intel Xeon)."]}